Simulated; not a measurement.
{"formula": "SrCuInTe3", "space_group": "P2_1/m", "property": "band gap under pressure", "method": {"name": "r²SCAN+rVV10, from cells of slightly less and more volume with the shape and atoms relaxed, at 0 K", "program": "dft", "known_error": "In our tests of r²SCAN on nine mostly stiff crystals without moments, the gap's dE/d ln V was on average 1.0 eV from the measured one and its dE/dP 7 meV per GPa, though a soft crystal's error per GPa can be many times that."}, "notes": ["The slopes leave out spin–orbit coupling, which can change them.", "The remaining notes are on the crystal's structure and ground state.", "r²SCAN+rVV10 puts Cu's and Ag's filled d levels too high, so such a compound's gap is typically 0.6 to 1.1 eV too narrow, and can close."], "caution": "Some of these results are doubtful; see the notes after them.", "values": {"gap_slope_with_pressure_meV_per_GPa": -7.5, "gap_slope_with_log_volume_eV": 0.29, "least_direct_gap_slope_with_log_volume_eV": 0.18, "hydrostatic_bulk_modulus_GPa": 39.2}, "structure": {"cell": {"a": 9.073, "b": 4.325, "c": 9.345, "beta": 103.49}, "sites": [["Sr", "2e", 0.1765, 0.25, 0.246], ["Cu", "2e", 0.061, 0.25, 0.5655], ["In", "2e", 0.6655, 0.25, 0.1501], ["Te", "2e", 0.1081, 0.25, 0.8617], ["Te", "2e", 0.566, 0.25, 0.8345], ["Te", "2e", 0.7698, 0.25, 0.4692]], "relaxed_in": "r²SCAN+rVV10", "starting_structure": "a calculated one from the Open Quantum Materials Database"}, "ground_state": {"method": "r²SCAN+rVV10", "program": "dft", "energy_above_hull_meV_per_atom": 84, "band_gap_eV": 0.19, "band_gap_with_spin_orbit_eV": 0.16, "magnetic_order": "none"}, "notes_on_the_results": {"notes": ["With 1% less and more volume (steps of 0.01 in ln V), and the shape and atoms relaxed, the pressure changes by +0.40 and −0.38 GPa, which is a bulk modulus of 39.2 GPa. Each 1% of volume changes a by 0.50%, b by 0.26% and c by 0.28%, and the angles too.", "The r²SCAN+rVV10 gap changes by −3 meV when squeezed and by +2 meV when stretched, so dE/d ln V is 0.29 eV and dE/dP is −7.5 meV per GPa.", "The least direct gap changes by −2 meV when squeezed and by +1 meV when stretched, so its dE/d ln V is 0.18 eV and its dE/dP is −4.5 meV per GPa.", "A slope of under 1 eV in the volume is within the method's error, so even its sign is unsure."]}, "run_times": {"this_property": ["r²SCAN+rVV10 relaxation in a fixed cell, 7 runs (12 atoms, 100 k-points): from 11 s (3 steps) to 55 s (6 steps) on 16 vCPUs, summing to 2.9 min.", "r²SCAN+rVV10 single point with band energies, 3 runs (12 atoms, 72 k-points): from 11 s to 17 s (both of those: bands at 135 k-points) on 16 vCPUs (AMD EPYC), summing to 41 s.", "Together these used 57 vCPU-minutes."]}}